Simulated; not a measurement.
{"formula": "Fr2RbAlCl6", "space_group": "Fm-3m", "property": "spin–orbit splittings at the band edges", "method": {"name": "r²SCAN with spin–orbit coupling", "program": "dft", "known_error": "In our tests on 11 semiconductors with no atom heavier than tellurium, r²SCAN's split-off energies were typically 5% under the measured ones (in Carrier and Wei, arXiv:cond-mat/0403409), while its gaps are usually too narrow, and its spin splittings have had only one test against measurement (Sakano et al., arXiv:1205.3005)."}, "notes": ["The bands, and so the gap, were made self-consistent with spin–orbit coupling, with no atom moved.", "The crystal has an inversion, which with time reversal keeps every level twofold, so no band's spins are split.", "The remaining notes are on the crystal's structure and ground state.", "Nearly all the compounds of Fr from which the hull is built are copies of like elements' compounds, so a missing competing phase is likelier than usual.", "The gap of a halide in r²SCAN+rVV10 is typically 25 to 35% too narrow, by our tests."], "values": {"r²SCAN_gap_without_the_coupling_eV": 5.44, "r²SCAN_gap_with_the_coupling_eV": 5.42, "valence_top_at": "Γ", "conduction_bottom_at": "Γ", "valence_split_off_energy_eV": 0.065, "valence_spin_splitting_meV": 0, "valence_spin_splitting_coefficient_α_eV_Å": 0, "conduction_spin_splitting_meV": 0, "conduction_spin_splitting_coefficient_α_eV_Å": 0}, "structure": {"cell": {"a": 10.78}, "sites": [["Fr", "8c", 0.25, 0.25, 0.25], ["Rb", "4a", 0, 0, 0], ["Al", "4b", 0.5, 0.5, 0.5], ["Cl", "24e", 0.2839, 0, 0]], "relaxed_in": "r²SCAN+rVV10", "starting_structure": "a guess, made by putting other elements into another crystal's structure, with its cell estimated from like compounds, by learned potentials and a fit to DFT's volumes"}, "ground_state": {"method": "r²SCAN+rVV10", "program": "dft", "energy_above_hull_meV_per_atom": 4, "magnetic_order": "none"}, "notes_on_the_results": {"notes": ["Without the coupling, the valence edge at Γ is a threefold level. With it, the edge there is fourfold, counting spins, and a twofold level lies 65 meV lower, which is the split-off energy.", "Without the coupling, the conduction edge isn't a threefold level that lies clear of the other bands, so it gets no split-off energy."]}, "run_times": {"this_property": ["r²SCAN single point, 2 runs (10 atoms): 8 s (3×3×3 k-mesh) and 9 s (5×5×5 k-mesh) on 4 vCPUs (Intel Xeon).", "r²SCAN single point with band energies, 2 runs (10 atoms, 3×3×3 k-mesh): 6 s (bands at 2 k-points) and 9 s (bands at 20 k-points) on 4 vCPUs (Intel Xeon).", "r²SCAN+SOC single point with band energies (10 atoms, 3×3×3 k-mesh, with a search for the band edges over many further k-points): 60 s on 16 vCPUs (Intel Xeon).", "Together these used 18 vCPU-minutes."]}}